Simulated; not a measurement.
{"formula": "Pb2Ni(PO4)2", "space_group": "P2_1/c", "property": "Bader charges", "method": {"name": "r²SCAN+U (U = 2.4 eV on Ni), with Bader's analysis of the density", "program": "our DFT code", "known_error": "In our tests on over 100 crystals, our DFT code's and VASP's mean charges of an element differed by 0.01 e in the median, and by about 0.3 e at most, in perchlorates, where our DFT code's match a calculation with all the electrons."}, "notes": ["A Bader charge is not an oxidation state: in a salt it's usually smaller, and in an alloy it also counts how the atoms share the space.", "Our own script averages the atoms' charges, and gives any maximum of the density on a bond between two like atoms of a non-metal or metalloid to those atoms.", "The values leave out spin–orbit coupling.", "The remaining notes are on the crystal's structure and ground state.", "In our tests on oxides of divalent Mn or Ni, the gap in r²SCAN with a U was mostly too narrow, by up to 1.8 eV.", "With spin–orbit coupling a gap in r²SCAN+U is usually too narrow, so it needn't be nearer the real one than the gap without.", "r²SCAN+U can choose the wrong magnetic order, or give one to a crystal that really has none."], "caution": "The crystal's structure or ground state is in some doubt; see the notes after the results.", "values": {"mean_charges_e": {"Pb": 1.52, "Ni": 1.41, "P": 3.86, "O": -1.52}, "mean_basin_volumes_Å3": {"Pb": 22.0, "Ni": 8.9, "P": 2.8, "O": 14.4}}, "structure": {"cell": {"a": 5.295, "b": 15.493, "c": 8.464, "beta": 90.13}, "sites": [["Pb", "4e", 0.2357, 0.2366, 0.3183], ["Pb", "4e", 0.2503, 0.0074, 0.6764], ["Ni", "4e", 0.2846, 0.6353, 0.5202], ["P", "4e", 0.2409, 0.6653, 0.9051], ["P", "4e", 0.2564, 0.074, 0.0766], ["O", "4e", 0.0076, 0.1537, 0.5011], ["O", "4e", 0.0406, 0.1379, 0.1173], ["O", "4e", 0.1664, 0.6821, 0.7309], ["O", "4e", 0.1788, 0.5183, 0.6031], ["O", "4e", 0.3487, 0.0962, 0.9063], ["O", "4e", 0.4009, 0.7417, 0.9655], ["O", "4e", 0.3956, 0.5812, 0.925], ["O", "4e", 0.4897, 0.0968, 0.1831]], "relaxed_in": "r²SCAN+U (U = 2.4 eV on Ni)", "starting_structure": "a measured one from the Crystallography Open Database"}, "ground_state": {"method": "r²SCAN+U", "program": "our DFT code", "energy_above_hull_meV_per_atom": 0, "magnetic_order": "antiferromagnetic"}, "notes_on_the_results": {"notes": ["The remaining notes are on the crystal's structure and ground state.", "The ground state's band edges weren't searched for again with spin–orbit coupling, so its gap with that may be too wide."]}, "run_times": {"this_property": ["Our DFT code, r²SCAN+U single point with Bader charges (104 atoms, 32 k-points, spin-polarised): 5.2 min on 32 vCPUs (AMD EPYC)."]}}